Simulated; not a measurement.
{"series": "Wet etching by HOCl, as an oxidant, with 3 further water molecules: MH–H with two M′H₃ groups", "what_changes": "the elements M and M′", "about": "These values are gathered from the members' own records, and the series may have further members that aren't given here. A pair of members is compared in the methods that have both. The methods disagree on it if two put it in opposite orders, each by more than any stated margin, and it's otherwise too close to tell if one is within that margin. Signs are counted likewise. A percentage is null where the mean size is within the margin. Agreement between methods doesn't show that they're right.", "quantities": [{"quantity": "the free-energy barrier at 25 °C, in kJ/mol, as the largest rise from the separate reactants, their complex or an intermediate", "methods_and_checks": ["Each cluster is a free molecule, whose name gives the bond that breaks after a dash, or as atoms 1 and 2 of its SMILES, and one step's rate isn't a film's etch rate. The functionals' values are def2-TZVPD single points by PySCF 2.15.1, in SMD water unless another continuum is named, on B3LYP-D4's structures, which a learned potential proposed, and with B3LYP-D4's vibrations. Any CCSD(T) is Psi4 1.11's DLPNO, with MP2's correction to the basis limit and ωB97M-V's solvation. The separate reactants are the cluster alone, and the etchant with its waters, each at 1 mol/L but for water, which is pure. Every method's barrier is along the path whose top is the lowest found by ωB97M-V, though it may start from a minimum beside that path, and every method's highest free energy is on that same path, which needn't be the lowest by the other methods. These calculations missed their check against measurements. ωB97M-V's barriers are 13 kJ/mol (17%) off on average for molecules in water, and order 49 of 53 clearly different pairs rightly, but its differences are about as far off as the measured ones are large. Against films' etch rates it's 27 kJ/mol (30%) off for Si, Ge and their compounds, and 44 (54%) too low for metals' oxides. It orders only 24 of 35 clear pairs of films rightly, and wrongly makes nitride faster than silica in dilute HF, and Ge slower than Si in H₂O₂.", "The products' complex is the lowest oxidised form that was found, which may lie further steps beyond the last saddle.", "The search sought only the transfer of the oxidant's O, and not of its Cl, which may be much faster."], "members": [{"member": "SiH(SiH₃)₂–H", "note": "Oxidation in one step.", "ωB97M-V": 140.8, "PBE0-D3(BJ)": 110.8, "r²SCAN-D4": 81.0, "LC-ωPBE-D3(BJ)": 161.8, "CCSD(T)": 136.2, "ωB97M-V in C-PCM": 152.7}, {"member": "GeH(GeH₃)₂–H", "note": "Oxidation in one step. Its record lists a doubt.", "ωB97M-V": 125.8, "PBE0-D3(BJ)": 93.3, "r²SCAN-D4": 66.2, "LC-ωPBE-D3(BJ)": 146.9, "ωB97M-V in C-PCM": 139.3}], "agreement": {"margin": 4.0, "all methods": {"on_each_member's_sign": {"agree": 2, "disagree": 0}, "on_each_pair's_order": {"agree": 1, "disagree": 0}}, "PBE0-D3(BJ) against ωB97M-V": {"on_each_member's_sign": {"agree": 2, "disagree": 0}, "on_each_pair's_order": {"agree": 1, "disagree": 0}, "mean_difference": -31.3, "mean_absolute_difference_as_percent_of_the_mean_size": 23.4, "mean_absolute_difference_in_changes_between_members_as_percent_of_their_mean_size": 16.7}, "r²SCAN-D4 against ωB97M-V": {"on_each_member's_sign": {"agree": 2, "disagree": 0}, "on_each_pair's_order": {"agree": 1, "disagree": 0}, "mean_difference": -59.7, "mean_absolute_difference_as_percent_of_the_mean_size": 44.8, "mean_absolute_difference_in_changes_between_members_as_percent_of_their_mean_size": 1.3}, "LC-ωPBE-D3(BJ) against ωB97M-V": {"on_each_member's_sign": {"agree": 2, "disagree": 0}, "on_each_pair's_order": {"agree": 1, "disagree": 0}, "mean_difference": 21.1, "mean_absolute_difference_as_percent_of_the_mean_size": 15.8, "mean_absolute_difference_in_changes_between_members_as_percent_of_their_mean_size": 0.7}, "ωB97M-V in C-PCM against ωB97M-V": {"on_each_member's_sign": {"agree": 2, "disagree": 0}, "on_each_pair's_order": {"agree": 1, "disagree": 0}, "mean_difference": 12.7, "mean_absolute_difference_as_percent_of_the_mean_size": 9.5, "mean_absolute_difference_in_changes_between_members_as_percent_of_their_mean_size": 10.7}}}, {"quantity": "the path's highest free energy above the separate reactants at 25 °C, in kJ/mol", "methods_and_checks": ["Each cluster is a free molecule, whose name gives the bond that breaks after a dash, or as atoms 1 and 2 of its SMILES, and one step's rate isn't a film's etch rate. The functionals' values are def2-TZVPD single points by PySCF 2.15.1, in SMD water unless another continuum is named, on B3LYP-D4's structures, which a learned potential proposed, and with B3LYP-D4's vibrations. Any CCSD(T) is Psi4 1.11's DLPNO, with MP2's correction to the basis limit and ωB97M-V's solvation. The separate reactants are the cluster alone, and the etchant with its waters, each at 1 mol/L but for water, which is pure. Every method's barrier is along the path whose top is the lowest found by ωB97M-V, though it may start from a minimum beside that path, and every method's highest free energy is on that same path, which needn't be the lowest by the other methods. These calculations missed their check against measurements. ωB97M-V's barriers are 13 kJ/mol (17%) off on average for molecules in water, and order 49 of 53 clearly different pairs rightly, but its differences are about as far off as the measured ones are large. Against films' etch rates it's 27 kJ/mol (30%) off for Si, Ge and their compounds, and 44 (54%) too low for metals' oxides. It orders only 24 of 35 clear pairs of films rightly, and wrongly makes nitride faster than silica in dilute HF, and Ge slower than Si in H₂O₂.", "The products' complex is the lowest oxidised form that was found, which may lie further steps beyond the last saddle.", "The search sought only the transfer of the oxidant's O, and not of its Cl, which may be much faster."], "members": [{"member": "SiH(SiH₃)₂–H", "ωB97M-V": 140.8, "PBE0-D3(BJ)": 110.8, "r²SCAN-D4": 81.0, "LC-ωPBE-D3(BJ)": 161.8, "CCSD(T)": 136.2, "ωB97M-V in C-PCM": 152.7}, {"member": "GeH(GeH₃)₂–H", "ωB97M-V": 125.8, "PBE0-D3(BJ)": 93.3, "r²SCAN-D4": 66.2, "LC-ωPBE-D3(BJ)": 146.9, "ωB97M-V in C-PCM": 139.3}], "agreement": {"margin": 4.0, "all methods": {"on_each_member's_sign": {"agree": 2, "disagree": 0}, "on_each_pair's_order": {"agree": 1, "disagree": 0}}, "PBE0-D3(BJ) against ωB97M-V": {"on_each_member's_sign": {"agree": 2, "disagree": 0}, "on_each_pair's_order": {"agree": 1, "disagree": 0}, "mean_difference": -31.3, "mean_absolute_difference_as_percent_of_the_mean_size": 23.4, "mean_absolute_difference_in_changes_between_members_as_percent_of_their_mean_size": 16.7}, "r²SCAN-D4 against ωB97M-V": {"on_each_member's_sign": {"agree": 2, "disagree": 0}, "on_each_pair's_order": {"agree": 1, "disagree": 0}, "mean_difference": -59.7, "mean_absolute_difference_as_percent_of_the_mean_size": 44.8, "mean_absolute_difference_in_changes_between_members_as_percent_of_their_mean_size": 1.3}, "LC-ωPBE-D3(BJ) against ωB97M-V": {"on_each_member's_sign": {"agree": 2, "disagree": 0}, "on_each_pair's_order": {"agree": 1, "disagree": 0}, "mean_difference": 21.1, "mean_absolute_difference_as_percent_of_the_mean_size": 15.8, "mean_absolute_difference_in_changes_between_members_as_percent_of_their_mean_size": 0.7}, "ωB97M-V in C-PCM against ωB97M-V": {"on_each_member's_sign": {"agree": 2, "disagree": 0}, "on_each_pair's_order": {"agree": 1, "disagree": 0}, "mean_difference": 12.7, "mean_absolute_difference_as_percent_of_the_mean_size": 9.5, "mean_absolute_difference_in_changes_between_members_as_percent_of_their_mean_size": 10.7}}}, {"quantity": "the free energy of the whole reaction with the neutral reagent, between separate molecules with no explicit water at 25 °C, in kJ/mol", "methods_and_checks": ["Each cluster is a free molecule, whose name gives the bond that breaks after a dash, or as atoms 1 and 2 of its SMILES, and one step's rate isn't a film's etch rate. The functionals' values are def2-TZVPD single points by PySCF 2.15.1, in SMD water unless another continuum is named, on B3LYP-D4's structures, which a learned potential proposed, and with B3LYP-D4's vibrations. Any CCSD(T) is Psi4 1.11's DLPNO, with MP2's correction to the basis limit and ωB97M-V's solvation. The separate reactants are the cluster alone, and the etchant with its waters, each at 1 mol/L but for water, which is pure.", "Against eight measured equilibria, ωB97M-V's net reactions are 28 kJ/mol (109%) too favourable for the four in which HF replaces a borate's OH, and 6 (47%) off on average for the rest."], "members": [{"member": "SiH(SiH₃)₂–H", "ωB97M-V": -314.0, "PBE0-D3(BJ)": -309.5, "r²SCAN-D4": -313.4, "LC-ωPBE-D3(BJ)": -318.6, "CCSD(T)": -319.0, "ωB97M-V in C-PCM": -314.2}, {"member": "GeH(GeH₃)₂–H", "ωB97M-V": -266.3, "PBE0-D3(BJ)": -263.2, "r²SCAN-D4": -266.4, "LC-ωPBE-D3(BJ)": -270.6, "CCSD(T)": -270.2, "ωB97M-V in C-PCM": -260.5}], "agreement": {"margin": 4.0, "all methods": {"on_each_member's_sign": {"agree": 2, "disagree": 0}, "on_each_pair's_order": {"agree": 1, "disagree": 0}}, "PBE0-D3(BJ) against ωB97M-V": {"on_each_member's_sign": {"agree": 2, "disagree": 0}, "on_each_pair's_order": {"agree": 1, "disagree": 0}, "mean_difference": 3.8, "mean_absolute_difference_as_percent_of_the_mean_size": 1.3, "mean_absolute_difference_in_changes_between_members_as_percent_of_their_mean_size": 2.9}, "r²SCAN-D4 against ωB97M-V": {"on_each_member's_sign": {"agree": 2, "disagree": 0}, "on_each_pair's_order": {"agree": 1, "disagree": 0}, "mean_difference": 0.25, "mean_absolute_difference_as_percent_of_the_mean_size": 0.1, "mean_absolute_difference_in_changes_between_members_as_percent_of_their_mean_size": 1.5}, "LC-ωPBE-D3(BJ) against ωB97M-V": {"on_each_member's_sign": {"agree": 2, "disagree": 0}, "on_each_pair's_order": {"agree": 1, "disagree": 0}, "mean_difference": -4.45, "mean_absolute_difference_as_percent_of_the_mean_size": 1.5, "mean_absolute_difference_in_changes_between_members_as_percent_of_their_mean_size": 0.6}, "CCSD(T) against ωB97M-V": {"on_each_member's_sign": {"agree": 2, "disagree": 0}, "on_each_pair's_order": {"agree": 1, "disagree": 0}, "mean_difference": -4.45, "mean_absolute_difference_as_percent_of_the_mean_size": 1.5, "mean_absolute_difference_in_changes_between_members_as_percent_of_their_mean_size": 2.3}, "ωB97M-V in C-PCM against ωB97M-V": {"on_each_member's_sign": {"agree": 2, "disagree": 0}, "on_each_pair's_order": {"agree": 1, "disagree": 0}, "mean_difference": 2.8, "mean_absolute_difference_as_percent_of_the_mean_size": 1.0, "mean_absolute_difference_in_changes_between_members_as_percent_of_their_mean_size": 12.6}}}]}